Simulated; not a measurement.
{"title": "Diffusion of Sb through WC, by C vacancies", "series": ["Guests in WC, on the C site", "Sb in conducting carbides, on a non-metal's site"], "method": "Plane-wave PAW DFT in our DFT code, in a neutral periodic cell of the ideal crystal, of fixed size, at 0 K, with no zero-point energy or spin–orbit coupling. The learned potential PET-OMat-S 1.0 proposed starting structures, and gives none of the values. r²SCAN relaxed them with quicker settings: a 2×2×2 k-mesh, a smearing of 0.2 eV, coarser grids, larger cores for a host's late metals, and plane waves that fade out around 390 eV. r²SCAN's energies are single points at those structures, on a 6×6×6 mesh (interpolated from a coarser one) with that cutoff at 390 eV and a search for lower electronic and magnetic states, and are extrapolated from a smearing of 0.1 eV to none. PBEsol, RPBE and optB86b-vdW gave single points on the coarse mesh, with spin only where r²SCAN has moments and with those structures stretched to each one's own lattice, and take r²SCAN's correction for the mesh.", "search": "The potential found 11 forms and tried 53 paths between them. r²SCAN then made 12 relaxations, screened the saddles that could matter by single points, and made 6 climbing-image elastic bands, from bent starts. No saddle's vibrations were calculated. The search allows one vacancy, within 5.2 Å of the guest, and at most one host atom on a wrong site, so it leaves out clusters of vacancies. This is diffusion through the perfect lattice, while in a real film grain boundaries are often much faster.", "definitions": "The migration barrier is the highest saddle of the lowest path found on which the guest can travel without end, over the defect's lowest form. The pair has to travel as a whole, so the vacancy must also get round the guest, or leave it and come back. A binding energy is positive where the two attract. The activation energies are the highest saddle over the lone guest on its site, with and without the cost of making the vacancy, and hold at low temperature while few guests are paired. But where a vacancy costs less than the binding energy, most guests on these sites are paired in equilibrium, so the one with equilibrium vacancies counts from the pair, and equals the migration barrier. Clusters aren't allowed for. A guest that prefers another sort of site has to pay that difference too. A removed host atom goes to a reservoir at either of two limits. Each is where the host meets that pure element (body-centred cubic W; diamond) or, if that comes first, where the other element's vacancies cost nothing. Each method has its own limits, which are named as in r²SCAN. These are outer bounds, which ignore antisites, the host's other compounds and any that the guest would form. A relaxation volume is by how much the defect would swell the crystal at a fixed shape (which the bulk modulus also assumes), and directions are on the conventional cell's three axes.", "known_errors": "Against measurements, the main method's activation energies with equilibrium vacancies, taken at a pure element's chemical potential or midway between the two and not at these records' narrower limits, were 51% off on average (2.25 eV, and at worst 101% too high, for Mo in MoSi₂) for 10 cases in TiC, ZrC, NbC, NiAl, MoSi₂, TiSi₂, CoSi₂ and TiN, and 9 were too high. That misses our mark for the values. The other functionals erred alike. The cell's size and the search's limits explain a part. The rest, which wasn't tested, is probably that real samples are off stoichiometry, and diffuse by clusters of defects or along boundaries. So diffusion in a real film may be many decades faster. The barrier wasn't checked apart from the other terms. In tests, a final mesh 1.6 times as dense moved 9 barriers by 0.01 eV on average (0.4% of their size, and 0.03 eV at most), and 21 vacancies' formation energies by 0.03 eV on average (1.4% of their size, and 0.13 eV at most). Cells of twice the size moved 14 barriers by 0.09 eV on average (3.0% of their size, and 0.39 eV at most), and 12 vacancies' formation energies by 0.07 eV on average (2.3% of their size, and 0.29 eV at most). VASP in our DFT code's place moved 7 barriers by 0.01 eV on average (0.3% of their size, and 0.02 eV at most), and 4 vacancies' formation energies by 0.01 eV on average (0.3% of their size, and 0.02 eV at most). The search can miss a lower path or form. Of 53 routes that a test searched again, twice as hard and with other potentials, 4 ended with a saddle or a resting form over 0.1 eV lower, and 2 with one that much higher, by up to 23% of the barrier. Binding energies are less sure in proportion. The denser mesh moved 7 of them by 0.03 eV on average (9% of their size, and 0.06 eV at most), and the larger cells moved 10 by 0.04 eV (10%, and 0.14 eV at most).", "host": {"name": "WC", "structure": "WC type", "space_group": "P-6m2 (187)", "r²SCAN lattice constants, Å": [2.913, 2.913, 2.836], "r²SCAN bulk modulus, GPa": 404, "supercell": "128 sites, at least 11.34 Å from their images", "formation energy, eV per atom": {"r²SCAN": -0.23, "PBEsol": -0.25, "RPBE": -0.2, "optB86b-vdW": -0.25}, "r²SCAN mean Bader charges, e": {"W": 1.49, "C": -1.49}, "r²SCAN chemical potentials, in eV from the pure elements'": {"W-rich": {"W": 0.0, "C": -0.46}, "C-rich": {"W": -0.46, "C": 0.0}}}, "values": {"migration barrier, eV": {"r²SCAN": 4.16, "PBEsol": 3.98, "RPBE": 3.89, "optB86b-vdW": 3.92}, "vacancy's formation energy, eV": {"against pure C": {"r²SCAN": 2.64, "PBEsol": 2.65, "RPBE": 2.4, "optB86b-vdW": 2.65}, "W-rich": {"r²SCAN": 2.17, "PBEsol": 2.16, "RPBE": 2.0, "optB86b-vdW": 2.16}, "C-rich": {"r²SCAN": 2.64, "PBEsol": 2.65, "RPBE": 2.4, "optB86b-vdW": 2.65}}, "activation energy with equilibrium vacancies, eV": {"W-rich": {"r²SCAN": 6.07, "PBEsol": 5.92, "RPBE": 5.63, "optB86b-vdW": 5.85}, "C-rich": {"r²SCAN": 6.53, "PBEsol": 6.41, "RPBE": 6.04, "optB86b-vdW": 6.34}}, "binding energy of the lowest pair, eV": {"r²SCAN": 0.26, "PBEsol": 0.22, "RPBE": 0.25, "optB86b-vdW": 0.23}, "activation energy at a fixed concentration of vacancies, eV": {"r²SCAN": 3.9, "PBEsol": 3.76, "RPBE": 3.64, "optB86b-vdW": 3.7}, "r²SCAN binding energy of a pair 5.05 Å apart, partly with the quicker settings, eV": 0.06, "the path's highest hop that moves the guest": {"in which": "the guest moves 2.76 Å", "its top over the lowest pair, eV": {"r²SCAN": 4.16, "PBEsol": 3.98, "RPBE": 3.89, "optB86b-vdW": 3.92}}, "directions": "That barrier is for travel within the (0 0 1) plane or any equivalent. A vacancy that goes further than 5.2 Å from the guest wasn't tried, and might open more directions at that barrier.", "migration barrier in all three dimensions (an upper bound), eV": {"r²SCAN": 5.74, "PBEsol": 5.77, "RPBE": 5.39, "optB86b-vdW": 5.58}, "agreement": "r²SCAN, PBEsol, RPBE and optB86b-vdW put the migration barrier from 3.89 to 4.16 eV, a spread of 6% of r²SCAN's value."}, "rates": {"about": "Each is log₁₀ of a rate in s⁻¹, as ν exp(−E/kT) with that functional's energy. ν is 4.6 THz, the frequency in a sine-shaped well of the limiting hop's r²SCAN height, length and mass. That leaves out the entropy and the number of equivalent hops, which can add two or more decades, and an error of 0.1 eV is 0.75 decades at 400 °C.", "one pair's passages over the highest saddle": {"100 °C": {"r²SCAN": -43.5, "PBEsol": -41.1, "RPBE": -39.9, "optB86b-vdW": -40.3}, "400 °C": {"r²SCAN": -18.5, "PBEsol": -17.1, "RPBE": -16.5, "optB86b-vdW": -16.7}, "800 °C": {"r²SCAN": -6.9, "PBEsol": -6.0, "RPBE": -5.6, "optB86b-vdW": -5.8}}}, "the lowest form, in r²SCAN": {"form": "The guest is on a site of C, 0.12 Å from its centre. Empty site: C (2.7 Å from the guest).", "guest's nearest atoms' distances, Å": {"W": [2.42, 2.42, 2.42, 2.46, 2.46, 2.46], "C": [2.96, 2.96, 2.96, 2.96, 2.97, 2.97, 2.97]}, "guest's Bader charge, e": -0.26, "guest's Bader volume, Å³": 15.7, "guest's moment, μB": 0.0, "relaxation volume, Å³": 19.1, "atoms around the guest (x y z from it, Å)": "W -1.71 0.99 1.40; W 0.00 -1.97 1.40; W 1.71 0.99 1.40; W 0.00 -1.83 -1.64; W 1.58 0.92 -1.64; W -1.59 0.92 -1.64; C 1.46 -2.57 -0.13; C 2.96 0.03 -0.13; C -1.46 -2.57 -0.13; C 1.50 2.55 -0.13; C -2.96 0.03 -0.13; C -1.50 2.55 -0.13; C 0.00 0.00 -2.97"}, "the highest saddle, in r²SCAN": {"on a hop in which": "the guest moves 2.76 Å", "guest's nearest atoms' distances, Å": {"C": [2.23], "W": [2.34, 2.34, 2.52, 2.52, 2.52, 2.52]}, "guest's Bader charge, e": -0.29, "guest's Bader volume, Å³": 16.4, "guest's moment, μB": 0.0, "relaxation volume, Å³": 20.5, "atoms around the guest (x y z from it, Å)": "C 0.00 -2.23 0.00; W 0.00 1.56 1.74; W 0.00 1.56 -1.74; W 1.51 -1.34 1.51; W 1.51 -1.34 -1.51; W -1.51 -1.34 1.51; W -1.51 -1.34 -1.51; C 0.00 3.02 0.00; C 1.47 0.46 2.89; C 1.47 0.45 -2.89; C -1.48 0.46 2.89; C -1.48 0.46 -2.89; W 2.89 1.29 1.46; W 2.89 1.29 -1.46; W -2.90 1.29 1.46; W -2.90 1.29 -1.46"}, "path": {"about": "Energies here are r²SCAN's with the quicker settings, over form A, which is the lowest with the final ones. These hops can be repeated without end, and each round advances the guest by 2.52 Å along [1 -1 0] on average.", "forms": {"A": {"energy, eV": 0.0, "form": "The guest is on a site of C, 0.12 Å from its centre. Empty site: C (2.7 Å from the guest)."}, "B": {"energy, eV": 0.07, "form": "The guest is on a site of C, 0.08 Å from its centre. Empty site: C (2.8 Å from the guest)."}, "C": {"energy, eV": 3.22, "form": "The guest is on a site of C, 0.2 Å from its centre. Empty or shared sites: C (2.7 Å from the guest), C (2.7 Å from the guest). An atom of C (3.3 Å from the guest) lies off the sites, 1.54 Å from an atom of C."}, "D": {"energy, eV": 0.46, "form": "The guest is on a site of C, 0.0 Å from its centre. Empty site: C (5.0 Å from the guest)."}}, "hops": [{"from": "B", "to": "C", "in which": "an atom of C moves 1.68 Å", "top, eV": 3.51}, {"from": "C", "to": "B", "in which": "an atom of C moves 1.68 Å", "top, eV": 3.51}, {"from": "B", "to": "D", "in which": "an atom of C moves 2.85 Å", "top, eV": 3.97}, {"from": "D", "to": "B", "in which": "an atom of C moves 2.85 Å", "top, eV": 3.97}, {"from": "B", "to": "B", "in which": "the guest moves 2.76 Å", "top, eV": 4.07}]}, "run_times": ["r²SCAN relaxation of the perfect supercell, in our DFT code (128 atoms): 47 s on 16 vCPUs (AMD EPYC).", "r²SCAN single points at the full cutoff, on the fine mesh with a search for lower electronic states, and on the coarse mesh, in our DFT code, 2 runs (127 to 128 atoms): 577 to 695 s each on 16 vCPUs (AMD EPYC).", "single points in PBEsol, RPBE, optB86b-vdW, in our DFT code, 2 runs (127 to 128 atoms): 85 to 96 s each on 8 vCPUs (AMD EPYC).", "relaxations of a reference crystal or molecule in each functional, in our DFT code, 8 runs (1 to 8 atoms): 4 to 56 s each on 8 vCPUs (AMD EPYC).", "a search for forms and paths with the learned potential PET-OMat-S 1.0, which only proposes structures (127 atoms): 516 s on 8 vCPUs (Intel Xeon).", "a stretch of the search for the lowest path, which is many r²SCAN relaxations and elastic bands, in our DFT code (127 atoms): 151 s on one H100.", "r²SCAN single points at the full cutoff, on the fine mesh with a search for lower electronic states, and on the coarse mesh, in our DFT code, 6 runs (127 to 128 atoms): 27 to 58 s each on one H100.", "single points in PBEsol, RPBE, optB86b-vdW, in our DFT code, 2 runs (127 to 128 atoms): 9 to 33 s each on one H100.", "a search for single sites' forms with the learned potential PET-OMat-S 1.0, which only proposes structures, 2 runs (127 to 128 atoms): 54 to 397 s each on 4 vCPUs (AMD EPYC, Intel Xeon).", "r²SCAN relaxations of one site, in our DFT code, 2 runs (127 to 128 atoms): 54 to 120 s each on 8 vCPUs (AMD EPYC, Intel Xeon Platinum 8488C)."]}